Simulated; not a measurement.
{"formula": "ScNbAl4", "space_group": "F-43m", "property": "relaxed structure and formation energy", "method": {"name": "r²SCAN", "program": "dft", "known_error": "On alloys and other crystals with few anions or none in our tests, it missed measured formation enthalpies by 0.05 eV per atom and volumes by 1.5% on average. Its competing phases and elements may have used any of our builds. Put on one zero, their energies agreed within 0.13 meV per atom in nine of ten, but about one magnetic run in fifty ended in another state."}, "notes": ["A learned potential took the relaxation's first steps, and DFT finished it. No distortion of lower symmetry was looked for, except any that an order of spins or orbitals brings, so the crystal may be unstable against one.", "The hull is built from a list of measured and predicted phases of these elements, in the same method. Most of those were relaxed by a learned potential and then loosely by DFT, which in a few left the potential's cell as it was.", "In our tests the cohesive energies of 22 transition metals missed by 0.4 eV per atom on average, and a compound carries its elements' errors in proportion.", "The formation energy is relative to hcp Sc (ferromagnetic in r²SCAN, unlike the real metal; the moments lower that metal by about 40 meV per Sc atom), bcc Nb and fcc Al.", "Our list of phases has no other structure of this formula, so none was compared."], "caution": "Some of these results are doubtful; see the notes after them.", "structure": {"cell": {"a": 7.374}, "sites": [["Sc", "4a", 0, 0, 0], ["Nb", "4c", 0.25, 0.25, 0.25], ["Al", "16e", 0.6247, 0.6247, 0.6247]], "relaxed_in": "r²SCAN", "before_relaxation": {"source": "a calculated one from the Alexandria database", "space_group": "F-43m", "cell": {"a": 7.401}, "sites": [["Sc", "4a", 0, 0, 0], ["Nb", "4c", 0.25, 0.25, 0.25], ["Al", "16e", 0.6247, 0.6247, 0.6247]]}}, "values": {"formation_energy_eV_per_atom": -0.467, "energy_above_hull_meV_per_atom": 25, "cohesive_energy_eV_per_atom": 4.61, "band_gap_eV": 0.0, "states_at_fermi_level_per_eV_per_atom": 0.06, "unenhanced_sommerfeld_coefficient_mJ_per_K2_per_mol_of_atoms": 0.15, "density_g_per_cm3": 4.07, "volume_Å3_per_atom": 16.71, "magnetic_order": "none", "dimensions_of_bonding": 3, "is_polar": false, "nearest_neighbours_Å": {"Al–Al": 2.6, "Nb–Al": 3.06, "Sc–Al": 3.06}, "neighbours": {"Sc": "12 Al at 3.06 Å and 4 Nb at 3.19 Å", "Nb": "12 Al at 3.06 Å and 4 Sc at 3.19 Å", "Al": "6 Al (3 at 2.60 and 3 at 2.61 Å), 3 Nb at 3.06 Å and 3 Sc at 3.06 Å [icosahedron]"}, "lowest_mixture_of_other_formulas": [{"formula": "ScAl2", "space_group": "Fd-3m", "share_of_atoms": 0.5, "formation_energy_eV_per_atom": -0.53, "structure_is_from": "the Materials Project"}, {"formula": "NbAl3", "space_group": "I4/mmm", "share_of_atoms": 0.4, "formation_energy_eV_per_atom": -0.481, "structure_is_from": "the Materials Project"}, {"formula": "Nb2Al", "space_group": "P4_2/mnm", "share_of_atoms": 0.1, "formation_energy_eV_per_atom": -0.349, "structure_is_from": "the Materials Project"}], "energy_above_that_mixture_meV_per_atom": 25}, "notes_on_the_results": {"notes": ["The states at the Fermi level are averaged over about 0.1 eV. Its bands overlap so little that this average may be what gives it most of them, so they and the Sommerfeld coefficient are only rough.", "No lower state came from starting with parallel or opposed spins.", "It has no gap, as the valence and conduction bands overlap, by at least 0.05 eV.", "Its bands, in r²SCAN, touch or overlap only slightly, and that functional can close a real gap."]}, "run_times": {"relaxation_and_ground_state": ["The learned potential PET-MAD, first guess at the structure, which DFT may not use (6 atoms): 10 s on 4 vCPUs (Intel Xeon).", "r²SCAN single point, 11 runs: from 6 s (6 atoms, 8×8×8 k-mesh) to 20 s (12 atoms, 256 k-points, spin-polarised, light settings) on 4 vCPUs (AMD EPYC), summing to 99 s.", "r²SCAN relaxation, 2 runs (6 atoms): 7 s (6×6×6 k-mesh, 4 steps) and 8 s (7×7×7 k-mesh, 2 steps) on 4 vCPUs (AMD EPYC).", "r²SCAN single point with band energies, 4 runs (6 atoms, 432 k-points): from 6 s (bands at 10 k-points) to 22 s (bands at 257 k-points) on 4 vCPUs (AMD EPYC), summing to 45 s.", "Together these used 11 vCPU-minutes."]}}